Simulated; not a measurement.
{"formula": "SrCuSeF", "space_group": "P4/nmm", "property": "point defect", "of": {"defect": "Cu vacancy"}, "method": {"name": "DD-RSH-CAM supercell at one k-point, with the atoms held where r²SCAN left them after a search in PBEsol, and corrected for its size", "program": "VASP 6.6.1, with our DFT code for the band gap and the permittivities, and pydefect 0.10.1 for the correction", "known_error": "This sort of defect wasn't checked systematically, but donors' levels deeper than 0.1 eV were 0.4 eV from measured ones on average, and anion vacancies' 0.2 eV."}, "notes": ["Charges from +1 to −1 were calculated, in a supercell of 64 atoms whose images lie 11.5 Å apart. There, at one mean-value k-point, away from Γ, VASP relaxed seven defect structures with PBEsol, and then, with r²SCAN, the best at each charge that the defect held. A relaxation stops, often at its first step in the second functional, once it is predicted to gain under 4 meV more in the first or 8 meV in the second, and that gain is counted. One that runs out of steps may have up to 50 meV left. The size correction (after Kumagai and Oba) uses a static permittivity of 11.5 to 12.7 by axis.", "A shallow level's depth isn't the hybrid's own, since the model takes its mass and permittivity from the study in r²SCAN.", "The remaining notes are on the crystal's structure and ground state.", "r²SCAN puts Cu's and Ag's filled d levels too high, so such a compound's gap is typically 0.6 to 1.1 eV too narrow, and can close."], "caution": "Some of these results are doubtful; see the notes after them.", "values": {"host_band_gap_eV": 3.45, "stable_charges": [0, -1], "transition_levels": [{"charges": "0/-1", "above_valence_band_eV": 0.11, "below_conduction_band_eV": 3.34, "kind": "shallow acceptor"}]}, "structure": {"origin_choice": 2, "cell": {"a": 4.05, "c": 8.846}, "sites": [["Sr", "2c", 0.25, 0.25, 0.3392], ["Cu", "2a", 0.75, 0.25, 0], ["Se", "2c", 0.25, 0.25, 0.8318], ["F", "2b", 0.75, 0.25, 0.5]], "relaxed_in": "r²SCAN", "starting_structure": "a calculated one from the Materials Project"}, "ground_state": {"method": "r²SCAN", "program": "our DFT code", "energy_above_hull_meV_per_atom": 0, "magnetic_order": "none"}, "notes_on_the_results": {"notes": ["VASP then ran DD-RSH-CAM on two of the defect's structures and on the perfect cell, with the atoms held. Those are the states that were stable in r²SCAN or might become so, and the hybrid hasn't tested any other charge. The valence-band top is the perfect cell's highest level, moved by r²SCAN's step from its k-point to the true top, and the gap of 3.4 eV is DD-RSH-CAM's by our DFT code. DD-RSH-CAM's share of exact exchange falls from 100% at short range to 19% at long range, which is the inverse of the crystal's electronic permittivity, and is half way between at 0.4 Å. In our tests DD-RSH-CAM gives Cu₂O its measured gap, but makes those of CuCl, CuBr and CuI 0.5 to 0.8 eV too wide.", "As the Fermi level rises through the gap, the defect's charge goes from 0 to −1. (0/−1) is shallow: no deeper state of its hole was found, and a hydrogen-like model with a calculated band mass of 1.2 free-electron masses binds it by roughly 0.11 eV. No positive state was found to be stable in the gap.", "Counting from the valence-band top, the study from r²SCAN's energies, in HSE06's gap of 2.5 eV, has (0/−1) shallow, about 0.11 eV from the valence-band top by a hydrogen-like model.", "At a charge of −1, its 4 nearest Se (at first 2.51 Å away) move by under 0.05 Å on average, and its 4 nearest Cu (at first 2.86 Å away) move by under 0.05 Å on average.", "In DD-RSH-CAM some of the charge is in a band at a charge of 0, so that state is left out.", "These further numbers aren't settled. A state at a charge of 0 isn't counted, since some of the charge is in a band. If it is counted, then by DD-RSH-CAM's own states, at 0 and −1, (0/−1) lies 0.47 eV above the valence-band top. The energy of so spread a hole depends on the cell. At its one k-point, the perfect crystal's highest filled level lies 0.07 eV below the valence-band top, and the hole gains up to 0.32 eV by exchange with itself."]}, "run_times": {"this_property": ["Our DFT code, r²SCAN DFPT permittivity and Born charges with their ground state (8 atoms, 100 k-points, further k-points of its own for the field's response): 79 s on 4 vCPUs (AMD EPYC).", "Our DFT code, RPA@r²SCAN dielectric matrix at one q-point with its ground state (8 atoms, 4 k-points, 1,302 empty bands, 150 eV screening cutoff): 18 s on 16 vCPUs (AMD EPYC).", "Our DFT code, DD-RSH-CAM single point (8 atoms, 64 k-points): 22 s on 16 vCPUs (AMD EPYC).", "Our DFT code, r²SCAN single point (8 atoms, 64 k-points): 6 s on 4 vCPUs (AMD EPYC).", "Our DFT code, HSE06 single point (8 atoms, 64 k-points): 15 s on 16 vCPUs (AMD EPYC).", "Our DFT code, r²SCAN single point with band energies (8 atoms, 128 k-points, bands at 4 k-points): 8 s on 4 vCPUs (AMD EPYC).", "Our DFT code, r²SCAN DFPT Γ-point phonons, permittivity and Born charges with their ground state (8 atoms, 100 k-points, further k-points of its own for the field's response): 36 s on 16 vCPUs (AMD EPYC).", "pydefect, finite-size charge corrections, 8 runs: 2 to 3 s each on 4 vCPUs, summing to 20 s.", "Its runs, timed or not, include those on the perfect crystal, and the semilocal search for the defect's structures."]}}